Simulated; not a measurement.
{"formula": "LuCu2O4", "space_group": "C2/c", "property": "lattice thermal conductivity", "of": {"temperature_K": 600}, "method": {"name": "the phonons' Boltzmann equation with three-phonon, four-phonon and isotope scattering but none by spins, and wave-like tunnelling between branches, on forces from r²SCAN", "program": "The DFT code, phono3py 4.13 and FourPhonon 1.3, with our own scripts for the force constants", "known_error": "In our test of r²SCAN near 300 K on 44 crystals that are bonded in three dimensions, it lay typically 13% above single crystals' measured values and 50% above polycrystals', and one in ten was off by a factor of 2. None of those was a metal or a magnet, or held hydrogen."}, "notes": ["The crystal is taken as perfectly ordered, and any mixing of its elements on one kind of site, as in a solid solution, would usually lower the conductivity, and greatly if their masses differ widely.", "The conductivity is a mean over directions, for the perfect lattice as it is at 0 K, whether or not that survives to this temperature.", "The force constants were fitted to the forces in 98 randomly displaced supercells, with Born charges found by perturbation theory with PBEsol+U, on the crystal as relaxed in that, with a U of 7 eV on Cu.", "The forces are those of the antiferromagnetic state that was calculated, at 0 K. Heat that the spins carry is left out, and so is their scattering of phonons. That scattering would lower the lattice's part, above all where the spins are disordered. In our test at 300 K, MnF₂, MnO and MnTe, and NiO and Fe₂O₃ with a U, came out at 0.7 to 1.4 times their measured conductivities, but Cr₂O₃ at 3.4 times.", "The strongest bonds set the cubic forces' share, which says little of a loosely held atom.", "The carriers' medians are weighted by the heat that each mode carries, and that of the free path needn't be the product of the other two. These medians follow whichever modes still carry the heat, so more scattering can raise them.", "Branches are counted from the lowest at each wavevector.", "The phonons' mesh has 630 wavevectors, and a listed mode's share of the heat is that of all its equivalent wavevectors together. The modes nearest Γ also stand for the longer waves that the mesh misses, so their shares, and those of the lowest frequencies, depend on the mesh.", "Tunnelling between branches is in the conductivity, and is left out of the shares of the heat and of the medians.", "The grains' walls are taken to scatter every phonon. The values by axis within one grain have the bulk crystal's tunnelling.", "An element's sites are numbered in the order in which the structure lists them.", "The heat capacity and the diffusivity too are the vibrations' alone.", "Wavevectors q are in the reciprocal axes of the conventional cell.", "The remaining notes are on the crystal's structure and ground state.", "r²SCAN can choose the wrong magnetic order, or give one to a crystal that really has none."], "caution": "The crystal's structure or ground state is in some doubt; see the notes after the results.", "structure": {"cell": {"a": 7.741, "b": 9.492, "c": 5.531, "beta": 133.64}, "sites": [["Lu", "4e", 0, 0.3752, 0.25], ["Cu", "4a", 0, 0, 0], ["Cu", "4c", 0.25, 0.25, 0], ["O", "8f", 0.1563, 0.1794, 0.2028], ["O", "8f", 0.2055, 0.4258, 0.0965]], "relaxed_in": "r²SCAN", "starting_structure": "a guess, made by putting other elements into another crystal's structure, and relaxing or resizing it with learned potentials"}, "values": {"conductivity_W_per_m_K": 6.5, "conductivity_by_axis_W_per_m_K": {"a": 6.6, "b": 6.7, "c": 6.8}, "principal_conductivities_W_per_m_K": [5.8, 6.7, 6.9], "isotopically_pure_conductivity_W_per_m_K": 6.5, "conductivity_in_100_nm_grains_W_per_m_K": 4.4, "conductivity_by_axis_within_one_100_nm_grain_W_per_m_K": {"a": 4.3, "b": 4.8, "c": 4.3}, "frequency_below_which_heat_is_carried_in_100_nm_grains_cm-1": {"50%": 74, "90%": 263}, "percent_of_heat_by_the_lowest_three_branches_in_100_nm_grains": 74, "lattice_thermal_diffusivity_mm2_per_s": 1.8, "isochoric_heat_capacity_MJ_per_m3_K": 3.67, "heat_carriers": {"median_free_path_nm": 40, "median_speed_km_per_s": 2.8, "median_lifetime_ps": 12, "percent_of_heat_capacity_that_carries_half_the_heat": 0.66}, "frequency_below_which_heat_is_carried_cm-1": {"50%": 62, "90%": 187}, "percent_of_heat_by_frequency_cm-1": {"0 to 50": 37, "50 to 100": 43, "100 to 150": 8, "150 to 200": 3, "200 to 250": 2, "250 to 300": 1, "300 to 350": 0, "350 to 400": 1, "over 400": 5}, "percent_of_heat_by_branch": {"1": 35, "2": 24, "3": 24, "4": 2, "5": 1, "6": 1, "7 to 42": 13}, "modes_that_carry_the_most_heat": [{"branch": 1, "at": "q = (1/7, 0, −1/9)", "equivalent_wavevectors": 2, "frequency_cm-1": 15, "speed_km_per_s": 2.2, "lifetime_ps": 240, "percent_of_heat": 2.8}, {"branch": 3, "at": "q = (1/7, 0, 0)", "equivalent_wavevectors": 2, "frequency_cm-1": 47, "speed_km_per_s": 5.5, "lifetime_ps": 28, "percent_of_heat": 2.6}, {"branch": 3, "at": "q = (1/7, 0, −1/9)", "equivalent_wavevectors": 2, "frequency_cm-1": 42, "speed_km_per_s": 5.9, "lifetime_ps": 26, "percent_of_heat": 2.2}, {"branch": 3, "at": "q = (0, 0, 1/9)", "equivalent_wavevectors": 2, "frequency_cm-1": 50, "speed_km_per_s": 5.3, "lifetime_ps": 26, "percent_of_heat": 2.0}, {"branch": 3, "at": "q = (1/7, 1/5, −1/9)", "equivalent_wavevectors": 4, "frequency_cm-1": 60, "speed_km_per_s": 5.9, "lifetime_ps": 13, "percent_of_heat": 2.0}, {"branch": 3, "at": "q = (0, 1/5, 0)", "equivalent_wavevectors": 2, "frequency_cm-1": 49, "speed_km_per_s": 6.7, "lifetime_ps": 16, "percent_of_heat": 1.8}, {"branch": 2, "at": "q = (0, 1/5, 0)", "equivalent_wavevectors": 2, "frequency_cm-1": 21, "speed_km_per_s": 3.0, "lifetime_ps": 76, "percent_of_heat": 1.8}, {"branch": 1, "at": "q = (1/7, 0, 0)", "equivalent_wavevectors": 2, "frequency_cm-1": 22, "speed_km_per_s": 3.5, "lifetime_ps": 47, "percent_of_heat": 1.8}], "heat_capacity_weighted_anharmonic_linewidth_percent_of_frequency": 2.2, "cubic_forces_at_classical_thermal_displacements_percent_of_harmonic": 22, "four_phonon_percent_of_heat_carrying_phonons_scattering": 6, "tunnelling_percent_of_conductivity": 7}, "ground_state": {"method": "r²SCAN", "program": "dft", "energy_above_hull_meV_per_atom": 0, "magnetic_order": "antiferromagnetic"}, "notes_on_the_results": {"notes": ["The direction of the lowest principal value lies 17° from the normal to b and c.", "The conductivity would be 6% higher without four-phonon scattering, and unchanged in the relaxation-time approximation.", "Our own correction for the longest sound waves, which phono3py's mesh samples poorly, gives 14% of the conductivity.", "Tunnelling isn't calculated again for the mean values without four-phonon scattering, with one isotope of each element and in grains, but is held at 0.44 W/(m K).", "By the fitted force constants, the lowest optical mode at Γ is 135 cm⁻¹, with 99% of its kinetic energy on Lu; and the lowest mode of the waves that double the cell, at q = (1/2, 1/2, 1/2), is 74 cm⁻¹, with 74% of its kinetic energy on Lu, 13% on Cu (13% on Cu1) and 13% on O.", "A separate calculation of its harmonic spectrum, by frozen waves, found no imaginary mode at its own wavevectors.", "The remaining notes are on the crystal's structure and ground state.", "Without a U, the gap in r²SCAN of a compound with moments on an open d shell can be several times too narrow."]}, "run_times": {"this_property": ["Drawing of randomly displaced supercells: 2 s on 4 vCPUs (Intel Xeon).", "r²SCAN single point, 104 runs (spin-polarised): from 38 s (42 atoms, 32 k-points) to 5.2 min (70 atoms, 24 k-points) on 16 vCPUs, summing to 2.9 h.", "PBEsol+U single point, 4 runs (14 atoms, spin-polarised): from 8 s (32 k-points, light settings) to 21 s (4×4×4 k-mesh) on 4 vCPUs (AMD EPYC), summing to 57 s.", "PBEsol+U single point (14 atoms, 256 k-points, spin-polarised): 21 s on 16 vCPUs (AMD EPYC).", "PBEsol+U search for the lowest filling of the orbitals, 2 runs (14 atoms, 16 k-points, spin-polarised, light settings): 11 s each on 4 vCPUs (AMD EPYC).", "PBEsol+U relaxation (14 atoms, 128 k-points, spin-polarised, 7 steps): 21 s on 16 vCPUs (AMD EPYC).", "PBEsol+U single point with band energies, 3 runs (14 atoms, 256 k-points, spin-polarised): from 19 s (bands at 30 k-points) to 34 s (bands at 447 k-points) on 16 vCPUs (AMD EPYC), summing to 73 s.", "PBEsol+U DFPT permittivity and Born charges with their ground state (14 atoms, 256 k-points, 1,760-point k-mesh for the field's response in a reduced basis, spin-polarised): 25 min on 32 vCPUs (Intel Xeon).", "phono3py and FourPhonon, phonon Boltzmann transport with three-phonon scattering and randomly sampled four-phonon processes, after a fit of force constants to given forces (14 atoms, 630 three-phonon q-points): 4.6 min on 16 vCPUs (AMD EPYC).", "Together these used 61 vCPU-hours."]}}